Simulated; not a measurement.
{"formula": "Y3AuO6", "space_group": "P-1", "property": "refractive index and optical absorption", "method": {"name": "r²SCAN by independent particles, moved to HSE06's gap, without excitons, local fields, phonons or spin–orbit coupling", "program": "dft", "known_error": "In our tests on 54 crystals with direct gaps over 1.2 eV, it missed the refractive index measured below the gap by 3% on average, while Abbe numbers were about a quarter too high, and absorption near the edge was often only half the measured."}, "notes": ["If p, d or f levels of Au form a band edge, spin–orbit coupling mixes them, which can brighten a weak or forbidden transition, though not one that parity forbids, and can shrink the spread between polarisations.", "If this gap lies between the filled and the empty d levels of Au, excitations within that shell can absorb light far below it.", "The onsets share the error of HSE06's gap. In our one test on a compound with trivalent Cu, Ag or Au, the mixed-valent AgO, HSE06's gap was a few tenths of an eV narrower than the measured one, though it often overstates other metals' gaps between d levels.", "Coordinates of k are in the reciprocal axes of the conventional cell.", "The remaining notes are on the crystal's structure and ground state.", "In our tests on compounds of Rh, Ir, Pd, Pt or Au with oxygen or a halogen, the gap in r²SCAN was typically 30 to 50% narrower than HSE06's, which may itself be too wide."], "structure": {"cell": {"a": 3.579, "b": 5.53, "c": 7.017, "alpha": 90.02, "beta": 102.73, "gamma": 91.22}, "sites": [["Y", "1a", 0, 0, 0], ["Y", "2i", 0.3888, 0.4694, 0.7357], ["Au", "1b", 0, 0, 0.5], ["O", "2i", 0.1274, 0.7985, 0.2879], ["O", "2i", 0.1641, 0.3135, 0.3931], ["O", "2i", 0.478, 0.7439, 0.9716]], "relaxed_in": "r²SCAN", "starting_structure": "a guess, made by putting other elements into another crystal's structure, and relaxing or resizing it with learned potentials"}, "values": {"refractive_index_at_long_wavelengths": 2.09, "electronic_permittivity": 4.36, "refractive_index_at_589_nm": 2.14, "refractive_index_at_589_nm_by_polarisation": {"at 37° from a": 1.96, "at 25° from c": 2.19, "at 13° from b": 2.27}, "birefringence_at_long_wavelengths": 0.266, "birefringence_at_589_nm": 0.313, "abbe_number": 26, "onset_of_direct_absorption_at_1_per_μm_eV": 3.74, "onset_above_band_gap_eV": 0.13, "onset_of_direct_absorption_at_10_per_μm_eV": 4.28, "direct_absorption_at_589_nm_per_μm": 0, "efficiency_of_an_ideal_solar_cell_0.5_μm_thick_by_direct_absorption_percent": 0.5}, "ground_state": {"method": "r²SCAN", "program": "dft", "energy_above_hull_meV_per_atom": 0, "magnetic_order": "none"}, "notes_on_the_results": {"notes": ["Every transition is moved up by 1.23 eV, which makes the least direct gap 3.66 eV, as in HSE06. The band gap in HSE06 is 3.60 eV, and without phonons nothing is absorbed between the two.", "The transition across r²SCAN's least direct gap, at the zone-boundary point k = (0, 0.5, −0.5), is forbidden or nearly so: its Kane energy 2|p|²/m is under 0.01 eV. The first transition at that point whose mean Kane energy is 1 eV or more lies 1.87 eV higher.", "Some polarisation reaches 1 per μm at 3.69 eV, and at 4.14 eV all of them do, a spread of 0.45 eV. The first polarisation lies at 24° from c and the last at 45° from a, 75° apart.", "Up to 11 eV, the mean ε₂, smoothed, has peaks of 2.6 at 4.9 eV and 5.2 at 7.3 eV.", "In hindsight, the test on AgO probably shows no error of HSE06's."]}, "run_times": {"this_property": ["HSE06 single point with band energies (10 atoms, 72 k-points, bands at 5 k-points): 23 s on 16 vCPUs (AMD EPYC).", "r²SCAN single point with independent-particle optics, 2 runs (10 atoms, 128 k-points): 13 s (1 k-point for the optics, 30 empty bands) and 3.3 min (45 empty bands) on 4 vCPUs (AMD EPYC).", "Together these used 20 vCPU-minutes."]}}